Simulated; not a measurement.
{"formula": "CaWON2", "space_group": "P1", "property": "dielectric response", "method": {"name": "r²SCAN perturbation theory, at 0 K", "program": "dft", "known_error": "In our tests against measurements, in r²SCAN, electronic permittivities over 5, in transition metals' compounds, were typically 16% too high (12 crystals), and static ones over 40 were from 6 to 130% too high, the largest worst (8, mostly measured at room temperature)."}, "notes": ["In our tests on crystals that have gaps under 1.5 eV and no Pb or Bi, the electronic permittivity was up to 40% off.", "The indices and the reflectance, at normal incidence, hold well below the gap and above the vibrations, and the polarisability is by Clausius and Mossotti's relation. A single permittivity is a mean over directions, and the single index and the reflectance follow from the mean electronic permittivity. The principal indices are listed lowest first, and the birefringence is their spread.", "Tensors have x along a and y in the plane of a and b, and a Born tensor is that of the atom at its site's listed position, with a row for each direction of the field. An element's sites are numbered in the structure's order.", "The listed frequencies are harmonic, at Γ and transverse, with each degenerate set given once. Stability away from Γ wasn't calculated.", "The static permittivity is for a cell that keeps its shape, so it leaves out any part from a piezoelectric strain.", "The values leave out spin–orbit coupling."], "caution": "Some of these results are doubtful; see the notes after them.", "values": {"static_permittivity": 53.5, "electronic_permittivity": 8.79, "ionic_permittivity": 44.7, "refractive_index": 2.96, "principal_refractive_indices": [2.817, 2.941, 3.127], "birefringence": 0.31, "reflectance_below_the_gap": 0.246, "electronic_polarisability_Å3_per_formula_unit": 10.5, "static_permittivity_tensor": [[63.7, -2.9, -21.7], [-2.9, 35.8, 10.4], [-21.7, 10.4, 61.1]], "electronic_permittivity_tensor": [[9.59, -0.17, -0.39], [-0.17, 8.0, 0.23], [-0.39, 0.23, 8.77]], "born_charges_e": [{"site": "Ca1", "mean": 2.49, "tensor": [[2.13, 0.28, -0.04], [-0.18, 2.72, -0.01], [0.18, -0.21, 2.62]]}, {"site": "Ca2", "mean": 2.55, "tensor": [[2.54, -0.31, -0.09], [0.08, 2.6, -0.15], [0.07, -0.01, 2.53]]}, {"site": "Ca3", "mean": 2.54, "tensor": [[2.65, -0.02, 0], [-0.3, 2.57, 0.35], [-0.14, 0.12, 2.39]]}, {"site": "Ca4", "mean": 2.45, "tensor": [[2.71, -0.03, 0.15], [0.3, 2.4, -0.2], [-0.1, -0.05, 2.23]]}, {"site": "W1", "mean": 8.7, "tensor": [[8.54, 1.93, -0.61], [0.32, 8.56, -0.16], [0.31, -0.24, 9.0]]}, {"site": "W2", "mean": 7.98, "tensor": [[8.55, -0.85, -0.91], [0.53, 7.35, 1.31], [-1.55, 0.69, 8.04]]}, {"site": "W3", "mean": 8.0, "tensor": [[10.05, 0.15, -0.2], [-1.59, 7.05, 0.3], [-1.47, 2.66, 6.91]]}, {"site": "W4", "mean": 7.98, "tensor": [[8.37, -1.11, -1.02], [0.55, 7.78, 0.6], [-0.4, -1.07, 7.78]]}, {"site": "O1", "mean": -3.03, "tensor": [[-2.83, -1.04, -0.87], [-1.34, -3.59, -1.33], [-0.99, -0.98, -2.67]]}, {"site": "O2", "mean": -3.47, "tensor": [[-3.7, 1.04, 1.51], [1.43, -3.16, -1.3], [1.5, -0.98, -3.56]]}, {"site": "O3", "mean": -3.1, "tensor": [[-3.89, -1.01, -0.81], [-0.9, -2.85, -0.9], [-0.58, -0.89, -2.56]]}, {"site": "O4", "mean": -3.06, "tensor": [[-1.97, -0.41, 0.37], [-0.36, -4.84, 1.08], [0.21, 0.71, -2.38]]}, {"site": "N1", "mean": -3.84, "tensor": [[-4.52, 1.59, 1.73], [2.18, -2.89, -1.35], [2.96, -1.65, -4.11]]}, {"site": "N2", "mean": -3.95, "tensor": [[-5.33, -1.36, -2.54], [-1.88, -2.76, -1.72], [-2.25, -1.19, -3.75]]}, {"site": "N3", "mean": -3.89, "tensor": [[-5.74, 1.8, 2.88], [1.03, -2.3, -0.78], [2.32, -1.05, -3.62]]}, {"site": "N4", "mean": -3.46, "tensor": [[-2.53, -1.22, 0.65], [-0.55, -5.28, 1.68], [0.2, 0.88, -2.57]]}, {"site": "N5", "mean": -3.33, "tensor": [[-2.37, 0.73, -0.41], [0.58, -4.32, 1.95], [-0.03, 1.43, -3.3]]}, {"site": "N6", "mean": -3.9, "tensor": [[-5.69, -1.18, -2.49], [-0.79, -2.06, -0.96], [-2.31, -1.16, -3.95]]}, {"site": "N7", "mean": -3.86, "tensor": [[-5.15, 1.28, 2.69], [0.95, -2.51, -0.61], [2.34, -0.82, -3.93]]}, {"site": "N8", "mean": -3.8, "tensor": [[-1.82, -0.26, -0.01], [-0.07, -4.48, 2.21], [-0.26, 3.82, -5.1]]}], "infrared_active_frequencies_cm-1": [66, 81, 88, 97, 111, 119, 135, 139, 161, 168, 173, 180, 181, 188, 196, 201, 205, 210, 216, 221, 230, 235, 248, 254, 262, 267, 278, 283, 300, 302, 307, 314, 329, 344, 355, 382, 405, 424, 437, 460, 477, 481, 492, 502, 511, 537, 563, 588, 597, 742, 761, 777, 821, 840, 977, 1027, 1067], "permittivity_that_each_adds": [4.01, 1.26, 0.79, 1.9, 3.75, 3.57, 1.16, 0.62, 0.5, 1.27, 2.07, 0.53, 0.66, 0.64, 1.23, 0.73, 0.41, 0.11, 0.09, 0.3, 0.49, 0.22, 1.11, 4.12, 0.6, 0.62, 0.43, 0.89, 0.17, 1.64, 1.36, 1.35, 0.3, 0.08, 2.39, 0.12, 0.11, 0.04, 0.06, 0.01, 0.05, 0.06, 0.04, 0.07, 0.0, 0.03, 0.12, 0.04, 0.33, 0.79, 0.57, 0.36, 0.07, 0.46, 0.02, 0.01, 0.02], "other_optical_frequencies_cm-1": [], "highest_polar_longitudinal_frequency_cm-1": 1074}, "structure": {"cell": {"a": 5.516, "b": 5.533, "c": 9.632, "alpha": 74.29, "beta": 73.61, "gamma": 60.7}, "sites": [["Ca", "1a", 0, 0, 0], ["Ca", "1a", 0.2383, 0.2488, 0.2526], ["Ca", "1a", 0.4919, 0.49, 0.4991], ["Ca", "1a", 0.7449, 0.7788, 0.7348], ["W", "1a", 0.0939, 0.1504, 0.6344], ["W", "1a", 0.3542, 0.3984, 0.8727], ["W", "1a", 0.6291, 0.6328, 0.1173], ["W", "1a", 0.8778, 0.8561, 0.3672], ["O", "1a", 0.0791, 0.9032, 0.5303], ["O", "1a", 0.5181, 0.0271, 0.5312], ["O", "1a", 0.5618, 0.3766, 0.0441], ["O", "1a", 0.7846, 0.2494, 0.3019], ["N", "1a", 0.0203, 0.4843, 0.0339], ["N", "1a", 0.2112, 0.3155, 0.7521], ["N", "1a", 0.232, 0.717, 0.255], ["N", "1a", 0.2987, 0.7505, 0.7863], ["N", "1a", 0.487, 0.9447, 0.992], ["N", "1a", 0.6839, 0.8099, 0.2595], ["N", "1a", 0.7647, 0.2073, 0.7671], ["N", "1a", 0.9605, 0.4802, 0.502]], "relaxed_in": "r²SCAN", "starting_structure": "a calculated one from the Open Quantum Materials Database"}, "ground_state": {"method": "r²SCAN", "program": "dft", "energy_above_hull_meV_per_atom": 0, "magnetic_order": "none"}, "notes_on_the_results": {"notes": ["The k-mesh may be coarse for the vibrations. It wasn't refined further, since a small error in their forces would change the static permittivity by under 4%.", "The least direct gap is only 1.22 eV in r²SCAN, whose gaps are usually too narrow, so the electronic permittivity and the figures that grow with it may be too large. In our tests r²SCAN's ε∞ was 7% above measurement in GaAs, but 29% in Cu₂O, whose band edge has d states.", "Of the 44.7 that the ions add to the mean permittivity, 4.12 comes from the vibration at 254 cm⁻¹ (kinetic energy 42% N, 28% O, 15% Ca and 14% W), 4.01 from that at 66 cm⁻¹ (52% N, 18% Ca, 18% W and 12% O) and 3.75 from that at 111 cm⁻¹ (46% W, 23% Ca, 18% O and 13% N). The polar vibrations' mean frequency, weighted by what each adds and taken over inverse squares, is 133 cm⁻¹.", "The lowest optical vibration's kinetic energy is 52% N, 18% Ca, 18% W and 12% O, and the highest one's 95% N.", "The remaining notes are on the crystal's structure and ground state.", "At its size, the gap in r²SCAN is typically 20 to 40% too narrow, by our tests, and can be under half the real one."]}, "run_times": {"this_property": ["r²SCAN DFPT Γ-point phonons, permittivity and Born charges with their ground state (20 atoms, 108 k-points, further k-points of its own for the field's response): 2.9 min on 16 vCPUs (AMD EPYC)."]}}